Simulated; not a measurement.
{"formula": "SnSi(PO4)2", "space_group": "C2/m", "property": "infrared spectrum", "method": {"name": "r²SCAN, from the harmonic vibrations at Γ and the Born charges", "program": "dft", "known_error": "In our tests of r²SCAN on 200 measured infrared and Raman lines of 41 crystals, half of the frequencies were within 1.6% and nine in ten within 7%, soft ones worst, but no intensity was compared with a measurement."}, "notes": ["By symmetry, the optical modes are 9Ag + 6Bg, seen in Raman spectra alone; and 7Au + 11Bu, seen in infrared spectra alone.", "Only a few kinds of bond are examined in naming a mode's motion, so it may also stretch others.", "The lines are at their harmonic, transverse frequencies, and a negative one is imaginary. Stability away from Γ wasn't calculated. Intensities are areas, averaged over directions and for a mole of the formula as it's written. A relative one has the largest as 100, and is null where symmetry forbids the line. Brackets give the direction of the field that is absorbed. Only the main shares of the kinetic energy are given.", "The values leave out spin–orbit coupling.", "The remaining notes are on the crystal's structure and ground state.", "The gap in r²SCAN is typically 20 to 30% too narrow, by our tests."], "caution": "Some of these results are doubtful; see the notes after them.", "values": {"infrared_active_lines": 18, "strongest_line_cm-1": null, "as_calculated_for_the_unstable_structure": {"strongest_line_cm-1": 979, "its_intensity_km_per_mol": 2124, "total_intensity_km_per_mol": 11459, "highest_polar_longitudinal_frequency_cm-1": 1248, "lines": [{"frequency_cm-1": -86, "symmetry": "Bu (⊥ b)", "relative_intensity": 17, "raman_active": false, "kinetic_energy": "Sn 61%, O 28%"}, {"frequency_cm-1": -46, "symmetry": "Au (∥ b)", "relative_intensity": 9, "raman_active": false, "kinetic_energy": "Sn 62%, O 26%"}, {"frequency_cm-1": 87, "symmetry": "Bu (⊥ b)", "relative_intensity": 19, "raman_active": false, "kinetic_energy": "Sn 62%, O 27%"}, {"frequency_cm-1": 102, "symmetry": "Bg", "relative_intensity": null, "raman_active": true, "kinetic_energy": "O 100%", "motion": "turns PO₄ groups"}, {"frequency_cm-1": 195, "symmetry": "Au (∥ b)", "relative_intensity": 1, "raman_active": false, "kinetic_energy": "O 93%", "motion": "turns PO₄ groups"}, {"frequency_cm-1": 202, "symmetry": "Ag", "relative_intensity": null, "raman_active": true, "kinetic_energy": "O 76%, P 24%", "motion": "shifts PO₄ groups"}, {"frequency_cm-1": 214, "symmetry": "Bu (⊥ b)", "relative_intensity": 6, "raman_active": false, "kinetic_energy": "O 89%", "motion": "turns PO₄ groups"}, {"frequency_cm-1": 217, "symmetry": "Bg", "relative_intensity": null, "raman_active": true, "kinetic_energy": "O 76%, P 24%", "motion": "shifts PO₄ groups"}, {"frequency_cm-1": 244, "symmetry": "Ag", "relative_intensity": null, "raman_active": true, "kinetic_energy": "O 77%, P 23%", "motion": "shifts PO₄ groups"}, {"frequency_cm-1": 289, "symmetry": "Bg", "relative_intensity": null, "raman_active": true, "kinetic_energy": "O 98%", "motion": "turns PO₄ groups"}, {"frequency_cm-1": 297, "symmetry": "Au (∥ b)", "relative_intensity": 0, "raman_active": false, "kinetic_energy": "O 99%", "motion": "turns PO₄ groups"}, {"frequency_cm-1": 412, "symmetry": "Ag", "relative_intensity": null, "raman_active": true, "kinetic_energy": "O 74%, P 26%"}, {"frequency_cm-1": 418, "symmetry": "Bu (⊥ b)", "relative_intensity": 9, "raman_active": false, "kinetic_energy": "O 91%", "motion": "bends PO₄ groups"}, {"frequency_cm-1": 427, "symmetry": "Au (∥ b)", "relative_intensity": 70, "raman_active": false, "kinetic_energy": "Si 48%, O 46%"}, {"frequency_cm-1": 465, "symmetry": "Bu (⊥ b)", "relative_intensity": 34, "raman_active": false, "kinetic_energy": "Si 57%, O 30%"}, {"frequency_cm-1": 486, "symmetry": "Ag", "relative_intensity": null, "raman_active": true, "kinetic_energy": "O 99%", "motion": "bends PO₄ groups"}, {"frequency_cm-1": 490, "symmetry": "Au (∥ b)", "relative_intensity": 1, "raman_active": false, "kinetic_energy": "O 98%", "motion": "bends PO₄ groups"}, {"frequency_cm-1": 511, "symmetry": "Bg", "relative_intensity": null, "raman_active": true, "kinetic_energy": "O 93%", "motion": "bends PO₄ groups"}, {"frequency_cm-1": 541, "symmetry": "Bu (⊥ b)", "relative_intensity": 17, "raman_active": false, "kinetic_energy": "O 70%, P 30%", "motion": "bends PO₄ groups"}, {"frequency_cm-1": 552, "symmetry": "Ag", "relative_intensity": null, "raman_active": true, "kinetic_energy": "O 66%, P 34%", "motion": "bends PO₄ groups"}, {"frequency_cm-1": 578, "symmetry": "Bg", "relative_intensity": null, "raman_active": true, "kinetic_energy": "O 69%, P 31%", "motion": "bends PO₄ groups"}, {"frequency_cm-1": 593, "symmetry": "Bu (⊥ b)", "relative_intensity": 58, "raman_active": false, "kinetic_energy": "Si 71%, O 28%", "motion": "stretches Si–O"}, {"frequency_cm-1": 619, "symmetry": "Au (∥ b)", "relative_intensity": 0, "raman_active": false, "kinetic_energy": "O 38%, Si 31%, P 30%", "motion": "bends PO₄ groups"}, {"frequency_cm-1": 673, "symmetry": "Ag", "relative_intensity": null, "raman_active": true, "kinetic_energy": "O 84%, P 16%", "motion": "bends PO₄ groups"}, {"frequency_cm-1": 716, "symmetry": "Bu (⊥ b)", "relative_intensity": 18, "raman_active": false, "kinetic_energy": "O 39%, Si 32%, P 29%", "motion": "bends PO₄ groups"}, {"frequency_cm-1": 948, "symmetry": "Bg", "relative_intensity": null, "raman_active": true, "kinetic_energy": "O 64%, P 36%", "motion": "stretches P–O antisymmetrically"}, {"frequency_cm-1": 979, "symmetry": "Au (∥ b)", "relative_intensity": 100, "raman_active": false, "kinetic_energy": "O 63%, P 37%", "motion": "stretches P–O antisymmetrically"}, {"frequency_cm-1": 1009, "symmetry": "Ag", "relative_intensity": null, "raman_active": true, "kinetic_energy": "O 74%, P 26%", "motion": "stretches P–O antisymmetrically"}, {"frequency_cm-1": 1020, "symmetry": "Bu (⊥ b)", "relative_intensity": 34, "raman_active": false, "kinetic_energy": "O 83%, P 15%", "motion": "stretches P–O"}, {"frequency_cm-1": 1068, "symmetry": "Bu (⊥ b)", "relative_intensity": 58, "raman_active": false, "kinetic_energy": "O 68%, P 31%", "motion": "stretches P–O antisymmetrically"}, {"frequency_cm-1": 1071, "symmetry": "Ag", "relative_intensity": null, "raman_active": true, "kinetic_energy": "O 87%", "motion": "stretches P–O"}, {"frequency_cm-1": 1147, "symmetry": "Bu (⊥ b)", "relative_intensity": 87, "raman_active": false, "kinetic_energy": "O 73%, P 26%", "motion": "stretches P–O antisymmetrically"}, {"frequency_cm-1": 1210, "symmetry": "Ag", "relative_intensity": null, "raman_active": true, "kinetic_energy": "O 62%, P 38%", "motion": "stretches P–O antisymmetrically"}]}}, "structure": {"cell": {"a": 7.768, "b": 4.988, "c": 7.259, "beta": 93.33}, "sites": [["Sn", "2a", 0, 0, 0], ["Si", "2c", 0, 0, 0.5], ["P", "4i", 0.3625, 0, 0.7018], ["O", "4i", 0.2191, 0, 0.5504], ["O", "4i", 0.3076, 0, 0.8981], ["O", "8j", 0.0237, 0.2477, 0.3245]], "relaxed_in": "r²SCAN", "starting_structure": "a calculated one from the Alexandria database"}, "ground_state": {"method": "r²SCAN", "program": "dft", "energy_above_hull_meV_per_atom": 48, "magnetic_order": "none"}, "notes_on_the_results": {"notes": ["The second strongest line, at 1147 cm⁻¹, is 87% as strong as the strongest, so a small error could make them change places. No line or strength counts as a value, since the structure is unstable.", "The Born charges, as means over directions and each element's atoms, are 3.63 for Sn, 4.42 for Si, 3.75 for P and −1.94 for O. A line's dipole needn't follow from the mean Born charges, since their principal values run from −3.03 to −1.01 for O.", "An imaginary frequency means that in r²SCAN the crystal would distort along that vibration. Moving the atoms along the vibration at 86i cm⁻¹ would lower the space group to Cm."]}, "run_times": {"this_property": ["r²SCAN DFPT Γ-point phonons, permittivity and Born charges with their ground state (12 atoms, 75 k-points, further k-points of its own for the field's response): 15 s on 16 vCPUs (Intel Xeon)."]}}